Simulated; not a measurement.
{"material": "amorphous Hf₅₈Al₂₁Sc₁₃Ta₈ oxide", "family": "amorphous high-κ oxides", "design": {"base": "Hf", "second": "Sc", "second_percent": 13, "third": "Ta", "third_percent": 8, "fourth": "Al", "fourth_percent": 21, "nitrogen": 0}, "nominal_atomic_percent": {"Al": 7.32, "Hf": 20.21, "O": 65.16, "Sc": 4.53, "Ta": 2.79}, "method": "One cell of this glass, which learned potentials quenched from the melt and DFT then relaxed. One cell's values scatter about the glass's. Springs kept the hot anions from pairing. So fast a quench leaves more disorder than a real glass has, and the composition may really crystallise or unmix. VASP then calculated the cells in r²SCAN+rVV10 at one k-point, without spin. A cell counts as relaxed if no force is over 0.15 eV/Å. A learned potential proposes how the ions follow a strain or a field, and directions in which it slides are pinned. That can leave one cell's modulus a fifth too high. The moduli are Voigt's averages, an upper bound. Neighbours are counted within 1.32 times the cation's usual distance to its three nearest anions, and their means are over the cations. The mean bond length averages each kind of bond's median. The formation energy is from the elements' crystals and molecules, whose runs had their own cutoff and k-meshes, with no correction. The electrons' responses are plain r²SCAN's. The spectrum is of independent electrons on a finer mesh, with the empty bands raised by HSE06's shift. Tauc's line is fitted where α is 30,000 to 200,000 per cm, and no gap is given where it ends well below the cells' lowest transitions. The index is at 633 nm, from ε∞ in a finite field, with that spectrum's dispersion.", "check_against_measurements": {"summary": "Against measurements on dense films and bulk glasses of oxides and oxynitrides, this method's mean error, and its root-mean-square error in a change, were: density 1% low and 5% (45 cases); Young's modulus 18% low and 21% (29 cases); index 1% high and 3% (34 cases); dielectric constant κ 3% low and 37% (76 cases); Tauc gap 13% low and 23% (31 cases, and 1 with no value). Over amorphous materials of all sorts, they were 1% high and 2% for 50 bond lengths, and 1% high and 13% for 53 coordination numbers. No formation energy or thermal conductivity was compared.", "properties": {"density": {"bar": "met", "least_change_taken_as_resolved": "12%"}, "Young's modulus": {"bar": "missed, with an error in a change of 21% (23% among films), against a bar of 11% and 64% for predicting no change", "least_change_taken_as_resolved": "26%"}, "refractive index": {"bar": "missed, with an error in a change of 4.1% among films, against a bar of 3.5% and 19% for predicting no change", "least_change_taken_as_resolved": "7%"}, "dielectric constant κ": {"bar": "missed, with an error in a change of 37% (45% among films), against a bar of 15% and 90% for predicting no change", "least_change_taken_as_resolved": "57%"}, "Tauc gap": {"bar": "missed, with an error in a change of 23%, against a bar of 9% and 39% for predicting no change", "least_change_taken_as_resolved": "26%"}, "mean bond length": {"bar": "missed, with an error in a change of 2.7% among films, against a bar of 2% and 22% for predicting no change", "least_change_taken_as_resolved": "4%"}, "mean coordination number": {"bar": "missed, with an error in a change of 13% (15% among films), against a bar of 10% and 69% for predicting no change", "least_change_taken_as_resolved": "17%"}}}, "atoms_in_the_cell": {"Al": 7, "Hf": 20, "O": 64, "Sc": 4, "Ta": 3}, "density_g_per_cm3": 7.519, "youngs_modulus_gpa": 136.521, "mean_coordination": 5.735, "mean_bond_length_angstrom": 2.036, "formation_energy_ev_per_atom": -3.564, "bulk_modulus_gpa": 114.831, "shear_modulus_gpa": 52.433, "failures": [], "structure_from_the_learned_potential": {"cubic_cell_side_angstrom": 10.69, "positions_angstrom": {"Al": [[3.495, 8.783, 1.742], [5.74, 3.451, 0.304], [0.416, 5.336, 5.367], [6.195, 0.1, 2.453], [6.1, 7.355, 0.119], [8.341, 6.648, 4.331], [9.582, 6.35, 7.268]], "Hf": [[8.817, 3.302, 4.676], [3.384, 0.563, 3.829], [8.253, 1.037, 7.208], [2.578, 6.684, 7.078], [6.395, 9.521, 5.428], [8.197, 3.778, 8.662], [7.826, 5.361, 1.542], [0.473, 1.446, 2.548], [0.61, 9.279, 0.142], [3.117, 5.757, 4.075], [8.531, 8.432, 9.578], [1.155, 8.116, 3.829], [1.555, 10.151, 7.207], [0.325, 5.568, 10.237], [2.821, 3.644, 9.022], [0.525, 1.726, 9.5], [1.88, 2.67, 5.844], [3.726, 5.82, 1.001], [8.951, 8.943, 2.382], [9.83, 10.291, 5.133]], "O": [[2.188, 5.519, 8.666], [2.595, 1.488, 2.123], [7.294, 0.499, 1.123], [3.314, 7.174, 2.604], [1.872, 6.201, 0.553], [0.281, 8.305, 1.952], [4.812, 10.642, 9.222], [9.673, 5.149, 8.556], [3.66, 2.581, 4.704], [7.85, 6.969, 0.017], [9.658, 8.192, 4.277], [8.005, 7.202, 2.611], [6.505, 9.082, 10.335], [6.273, 3.675, 2.007], [4.705, 10.088, 1.805], [6.298, 0.651, 6.442], [1.387, 2.735, 7.759], [7.262, 9.794, 3.47], [5.823, 6.034, 1.239], [2.942, 0.738, 6.624], [4.227, 3.136, 7.55], [9.342, 2.142, 8.992], [0.092, 3.588, 5.332], [4.908, 5.018, 4.62], [6.74, 1.852, 8.677], [2.713, 8.521, 7.954], [0.554, 6.607, 6.723], [2.693, 1.695, 9.656], [0.941, 9.293, 5.519], [2.252, 4.803, 5.768], [0.986, 6.05, 3.845], [10.506, 7.702, 9.674], [8.075, 10.393, 8.898], [4.306, 7.78, 0.323], [9.664, 5.157, 0.85], [8.299, 9.765, 6.249], [8.304, 3.046, 6.774], [6.548, 3.218, 4.818], [0.787, 10.355, 9.053], [9.262, 5.702, 5.624], [8.179, 4.966, 3.535], [5.313, 1.766, 0.183], [5.273, 1.437, 3.159], [5.694, 7.02, 9.088], [10.08, 10.542, 3.113], [2.42, 9.547, 3.091], [8.743, 1.312, 5.062], [9.252, 9.467, 0.468], [3.646, 4.446, 2.524], [4.673, 9.98, 4.648], [2.77, 7.417, 5.17], [9.826, 2.759, 2.964], [6.9, 5.063, 7.494], [1.02, 3.615, 10.208], [10.481, 0.515, 6.864], [0.397, 0.763, 0.624], [7.234, 4.125, 10.392], [6.958, 7.35, 5.382], [5.551, 8.721, 7.199], [4.246, 4.249, 10.416], [8.27, 7.412, 7.788], [4.588, 6.079, 6.899], [1.383, 1.234, 4.438], [2.591, 9.566, 0.359]], "Sc": [[5.482, 4.184, 6.373], [3.516, 0.781, 0.497], [4.411, 8.692, 9.114], [4.776, 1.178, 7.576]], "Ta": [[5.179, 3.343, 3.521], [6.619, 0.379, 10.065], [6.3, 6.934, 7.256]]}}, "structure_relaxed_by_dft": {"cubic_cell_side_angstrom": 10.673, "positions_angstrom": {"Al": [[3.497, 8.779, 1.751], [5.736, 3.465, 0.309], [0.404, 5.327, 5.361], [6.185, 0.099, 2.477], [6.104, 7.348, 0.127], [8.324, 6.647, 4.317], [9.565, 6.344, 7.26]], "Hf": [[8.788, 3.292, 4.669], [3.369, 0.568, 3.868], [8.25, 1.035, 7.196], [2.573, 6.671, 7.065], [6.389, 9.493, 5.428], [8.182, 3.767, 8.646], [7.824, 5.353, 1.536], [0.476, 1.436, 2.546], [0.625, 9.24, 0.121], [3.096, 5.738, 4.061], [8.51, 8.433, 9.55], [1.155, 8.098, 3.811], [1.557, 10.123, 7.179], [0.336, 5.563, 10.195], [2.82, 3.626, 9.016], [0.52, 1.711, 9.493], [1.862, 2.672, 5.844], [3.721, 5.832, 0.985], [8.929, 8.937, 2.351], [9.798, 10.259, 5.121]], "O": [[2.165, 5.487, 8.632], [2.604, 1.486, 2.146], [7.292, 0.483, 1.143], [3.272, 7.169, 2.599], [1.886, 6.277, 0.483], [0.279, 8.296, 1.94], [4.813, 10.632, 9.214], [9.665, 5.135, 8.538], [3.642, 2.594, 4.7], [7.85, 6.975, 0.032], [9.63, 8.172, 4.256], [7.971, 7.199, 2.603], [6.504, 9.073, 10.317], [6.283, 3.661, 2.007], [4.718, 10.07, 1.792], [6.284, 0.643, 6.435], [1.381, 2.69, 7.755], [7.265, 9.778, 3.485], [5.807, 6.009, 1.229], [2.952, 0.719, 6.571], [4.192, 3.122, 7.526], [9.323, 2.129, 8.978], [0.082, 3.584, 5.333], [4.894, 5.013, 4.609], [6.732, 1.875, 8.66], [2.716, 8.509, 7.936], [0.549, 6.607, 6.703], [2.698, 1.689, 9.655], [0.938, 9.27, 5.498], [2.239, 4.795, 5.76], [0.977, 6.034, 3.838], [10.482, 7.689, 9.612], [8.056, 10.389, 8.883], [4.318, 7.782, 0.343], [9.666, 5.165, 0.846], [8.28, 9.734, 6.26], [8.315, 3.042, 6.757], [6.546, 3.226, 4.814], [0.81, 10.337, 9.031], [9.24, 5.7, 5.619], [8.172, 4.965, 3.526], [5.315, 1.778, 0.188], [5.254, 1.436, 3.168], [5.68, 7.002, 9.087], [10.066, 10.514, 3.104], [2.419, 9.544, 3.09], [8.715, 1.298, 5.054], [9.259, 9.459, 0.442], [3.644, 4.444, 2.509], [4.678, 9.949, 4.622], [2.776, 7.397, 5.159], [9.807, 2.744, 2.964], [6.875, 5.035, 7.49], [1.021, 3.608, 10.192], [10.456, 0.495, 6.857], [0.412, 0.74, 0.626], [7.227, 4.137, 10.376], [6.937, 7.333, 5.376], [5.541, 8.707, 7.205], [4.231, 4.244, 10.403], [8.24, 7.384, 7.781], [4.569, 6.051, 6.891], [1.359, 1.232, 4.445], [2.6, 9.552, 0.36]], "Sc": [[5.453, 4.171, 6.358], [3.512, 0.781, 0.515], [4.402, 8.692, 9.117], [4.764, 1.169, 7.561]], "Ta": [[5.166, 3.344, 3.51], [6.609, 0.394, 10.062], [6.286, 6.912, 7.254]]}}, "run_times": ["melt and quench on the learned potential PET-MAD-S 1.6 (with VASP's single points, to correct its pressure), 6 runs (98 to 103 atoms): 3,973 to 4,304 s each on 4 vCPUs (Intel Xeon).", "r²SCAN+rVV10 relaxation in VASP, 6 runs (98 to 103 atoms): 418 to 1,370 s each on 16 vCPUs (AMD EPYC).", "r²SCAN response to a field in VASP, 4 runs (98 to 103 atoms): 975 to 2,135 s each on 16 vCPUs (AMD EPYC, Intel Xeon).", "r²SCAN+rVV10 force constants in VASP, 4 runs (98 to 103 atoms): 607 to 1,016 s each on 16 vCPUs (AMD EPYC, Intel Xeon).", "r²SCAN+rVV10 elastic constants in VASP, 6 runs (98 to 103 atoms): 890 to 2,615 s each on 16 vCPUs (AMD EPYC, Intel Xeon).", "HSE06 levels in VASP, 4 runs (98 to 103 atoms): 173 to 333 s each on 16 vCPUs (Intel Xeon).", "r²SCAN optical spectrum in VASP, 4 runs (98 to 103 atoms): 607 to 878 s each on 16 vCPUs (AMD EPYC, Intel Xeon)."]}